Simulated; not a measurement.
{"material": "amorphous SiO₂/largely crystalline HfO₂ with an oxide layer of 50% In and 50% Nb", "family": "dipole layers between amorphous silica and largely crystalline hafnia", "design": {"dopant": "Nb", "codopant": "In", "share": 50}, "added_cations_1e14_per_cm2": {"In": 3.63, "Nb": 3.63}, "method": "Learned potentials made this structure. NEP89 quenched the two films, and PET-MAD relaxed them, and then, with every mass set to 25 u, melted the middle of the stack at 5000 K, held it at 3200 K for 4.5 ps, cooled it to 1400 K in 9 ps and then to 100 K, and relaxed it. r²SCAN at 500 eV (PAW, Γ point, dipole correction) then relaxed it for up to 12 steps, towards 0.12 eV/Å. Atoms tagged 0 stayed where the potentials put them, and those tagged 2 moved as one body. The undoped stacks' and crystalline oxides' values were calculated beforehand in the DFT code, with the same PAW files. A threshold shift is the vacuum step of a blank, which is the same stack with a layer of HfO₂, less this stack's.", "check_against_measurements": "This method missed its check: for six elements, differences between mean shifts were 0.32 V off, where 0.25 was allowed and predicting no change gives 0.44. That supports a large change's direction, and not its size. The other quantities are unchecked. No measured shift was compared for In. No measured shift was compared for Nb.", "limits": "There is no silicon channel, gate metal or fixed charge, and the layer was put at the interface by hand. The potentials have no explicit long-range electrostatics. PET-MAD's energies favour large dipoles more than r²SCAN's do, so it probably exaggerates differences between layers. The slab's free faces can set its gap. The melt's height is fixed by an assumed volume for each oxide, which the added thickness mostly repeats.", "note": "This is one small glass. Its step scatters from glass to glass by 0.6 to 1.2 V, depending on the layer, so only the mean of many is a prediction. A state's shares are as the DFT code divides it among the atoms, and another division would give other shares.", "zero_of_the_shifts": "The blank only adds HfO₂ to HfO₂, which should shift nothing, yet its vacuum step lies 0.26 ± 0.05 V from that of the stack with no layer, for an unknown cause. So the zero of these shifts is unsure by about that much, and those from the blank were mostly more negative than the measured ones. This layer's mean shift is negative from the blank and positive from the stack with no layer, so the calculation doesn't show which way it moves a threshold.", "threshold_shift_of_all_cells_V": {"mean": -0.036, "standard_error": 0.068, "cells": 126, "mean_from_the_stack_with_no_layer": 0.229}, "r2SCAN": {"vacuum_step_hafnia_less_silica_eV": -1.82, "slab_gap_eV": 3.622, "highest_filled_state_shares": {"Si": 0.01, "O": 0.95, "Hf": 0.02, "Nb": 0.01, "In": 0.02}, "lowest_empty_state_shares": {"Si": 0.01, "O": 0.43, "Hf": 0.03, "Nb": 0.3, "In": 0.23}, "threshold_shift_V": 0.312, "largest_force_left_eV_per_angstrom": 0.757, "dopants": {"In": {"effective_coordination_number": 4.67, "oxygen_bond_angstrom": 2.126, "share_of_its_oxygens_on_Si": 0.18, "share_of_its_oxygens_on_Hf": 0.65}, "Nb": {"effective_coordination_number": 5.23, "oxygen_bond_angstrom": 1.972, "share_of_its_oxygens_on_Si": 0.14, "share_of_its_oxygens_on_Hf": 0.62}}, "Si_O_Si_bridges": 45, "oxygens_on_one_Si": 6, "O_O_bonds": 0}, "structure_from_the_learned_potentials": {"cell_angstrom": [10.5, 10.5, 30.0], "elements": "Si O O O O O O Si O Si O O Si O Si Si O O O O O O O Si O Si Si Si O Si O O Si O Si O O O Si Si O O O O O O Si Si O O O O O O Si Si O O O O O Si Si O O O O Si O Si O Si O Hf Hf O Hf Hf Hf O O Hf Hf O O Hf Hf O Hf O O O O O O O Hf O Hf Hf O O O Hf O O O O O O Hf O O Hf O O O Hf O O O Hf O O O Hf O Hf O O O O O O O Hf Hf O Hf Hf O O O O O O O O Nb O O O Nb In In O O Nb In O O O O O In O Nb O", "tags": "000101010101000101100110101010011100000101101001111000110010110010111110122221212221221211212122211112212211221111111222222112211121212112212111111111111111111111111111", "positions_angstrom": [[4.192, 7.309, 6.586], [10.113, 2.678, 7.262], [5.676, 0.878, 5.464], [4.122, 4.627, 12.589], [7.445, 2.252, 6.969], [4.005, 7.17, 13.131], [2.158, 2.069, 6.74], [6.183, 9.521, 11.409], [2.629, 6.923, 6.358], [0.455, 2.717, 12.35], [1.363, 6.406, 8.686], [2.381, 6.112, 11.202], [7.486, 5.762, 8.92], [6.693, 7.176, 8.807], [5.198, 10.013, 6.283], [8.58, 0.262, 10.076], [8.448, 8.192, 6.719], [7.872, 5.033, 10.319], [9.224, 8.224, 11.579], [10.499, 6.681, 6.318], [5.989, 3.708, 5.596], [3.451, 2.737, 10.954], [1.075, 8.282, 10.644], [3.377, 1.341, 7.536], [0.541, 9.61, 12.994], [1.363, 6.176, 7.058], [0.412, 0.255, 14.172], [5.959, 2.256, 6.346], [7.831, 6.719, 16.399], [1.162, 3.162, 7.422], [6.44, 9.789, 7.304], [8.391, 6.015, 12.592], [1.172, 6.683, 10.282], [10.014, 10.492, 10.75], [8.837, 1.728, 7.566], [5.156, 6.067, 6.226], [8.263, 9.516, 9.122], [6.666, 4.734, 7.966], [5.213, 7.354, 9.424], [9.101, 5.136, 11.413], [4.788, 8.552, 5.679], [6.049, 0.75, 14.734], [4.83, 6.292, 10.584], [4.737, 2.256, 7.446], [7.352, 0.138, 11.116], [1.644, 3.34, 8.977], [6.424, 5.077, 6.372], [4.836, 0.581, 13.669], [4.021, 9.77, 14.293], [4.066, 2.018, 13.456], [9.717, 3.736, 11.996], [8.926, 6.031, 8.236], [8.643, 1.626, 9.174], [3.774, 10.405, 6.952], [3.376, 3.186, 12.524], [8.225, 7.639, 12.686], [4.245, 7.67, 8.183], [7.83, 5.786, 5.871], [5.374, 8.819, 10.198], [1.404, 4.589, 6.735], [1.811, 3.426, 12.945], [0.024, 9.167, 11.524], [8.938, 6.659, 6.726], [8.978, 0.225, 6.954], [5.168, 10.48, 12.218], [2.813, 1.052, 9.033], [10.35, 5.888, 10.736], [2.236, 2.235, 10.011], [1.007, 1.957, 11.016], [3.841, 6.091, 11.91], [6.755, 8.28, 12.33], [8.029, 9.513, 7.512], [5.854, 9.826, 18.954], [9.479, 1.534, 24.11], [4.231, 9.368, 23.009], [0.732, 7.929, 24.533], [5.98, 1.533, 24.11], [0.77, 3.178, 19.308], [9.479, 6.784, 24.109], [4.09, 9.653, 20.788], [2.481, 8.251, 22.716], [7.729, 9.371, 23.012], [2.48, 6.78, 24.106], [4.196, 4.412, 20.823], [0.726, 5.488, 24.475], [0.73, 4.117, 23.007], [9.32, 5.934, 20.493], [7.725, 5.49, 24.482], [2.448, 0.557, 20.456], [0.727, 9.643, 20.872], [7.731, 2.683, 24.536], [7.543, 7.017, 20.58], [5.98, 3.003, 22.721], [2.338, 9.804, 18.798], [7.731, 7.932, 24.536], [4.229, 7.929, 24.535], [7.728, 4.12, 23.01], [4.227, 1.723, 20.554], [7.564, 8.586, 19.079], [5.972, 0.699, 20.419], [7.787, 9.664, 20.78], [2.48, 3.001, 22.715], [4.228, 2.68, 24.534], [4.197, 8.55, 18.949], [7.725, 0.241, 24.485], [9.468, 0.281, 22.525], [3.985, 5.992, 16.674], [5.964, 7.315, 18.539], [0.732, 2.679, 24.534], [2.475, 0.276, 22.524], [2.504, 5.784, 20.393], [9.261, 7.349, 18.883], [0.702, 6.933, 20.536], [4.128, 3.088, 18.975], [4.061, 1.977, 17.072], [4.223, 7.007, 20.464], [9.533, 2.121, 18.937], [0.73, 9.367, 23.008], [9.478, 8.255, 22.721], [5.975, 0.28, 22.524], [0.726, 0.238, 24.477], [4.23, 4.118, 23.008], [2.476, 5.526, 22.523], [0.742, 5.128, 16.499], [6.004, 2.165, 18.76], [5.98, 6.781, 24.109], [5.974, 5.53, 22.523], [5.87, 5.84, 20.33], [7.716, 1.677, 20.674], [2.216, 7.297, 15.227], [4.23, 0.238, 24.48], [7.913, 9.577, 17.219], [5.981, 8.254, 22.721], [2.374, 2.003, 18.962], [9.467, 5.53, 22.524], [9.508, 6.006, 17.275], [9.48, 0.66, 20.487], [9.479, 3.005, 22.721], [2.48, 1.531, 24.107], [0.7, 8.42, 19.141], [4.229, 5.487, 24.479], [9.966, 4.827, 18.887], [7.723, 4.499, 20.774], [0.843, 4.376, 20.928], [8.67, 8.157, 14.115], [10.427, 1.633, 13.419], [0.512, 7.546, 17.229], [9.703, 9.973, 18.803], [2.114, 6.341, 16.861], [5.683, 7.437, 15.452], [2.476, 7.202, 18.712], [7.752, 4.902, 17.82], [3.952, 8.03, 14.928], [6.012, 2.06, 16.347], [7.773, 3.219, 19.051], [6.004, 4.183, 15.93], [9.696, 10.473, 15.288], [9.386, 0.636, 17.06], [2.62, 0.44, 16.806], [8.064, 1.944, 16.812], [0.713, 1.714, 20.786], [2.418, 4.538, 18.772], [3.805, 8.956, 16.841], [5.389, 4.796, 18.601], [7.407, 8.65, 15.523], [1.802, 0.365, 14.932], [6.094, 5.702, 16.881], [0.613, 1.23, 17.164]]}, "structure_after_r2SCAN": {"cell_angstrom": [10.5, 10.5, 30.0], "elements": "Si O O O O O O Si O Si O O Si O Si Si O O O O O O O Si O Si Si Si O Si O O Si O Si O O O Si Si O O O O O O Si Si O O O O O O Si Si O O O O O Si Si O O O O Si O Si O Si O Hf Hf O Hf Hf Hf O O Hf Hf O O Hf Hf O Hf O O O O O O O Hf O Hf Hf O O O Hf O O O O O O Hf O O Hf O O O Hf O O O Hf O O O Hf O Hf O O O O O O O Hf Hf O Hf Hf O O O O O O O O Nb O O O Nb In In O O Nb In O O O O O In O Nb O", "tags": "000101010101000101100110101010011100000101101001111000110010110010111110122221212221221211212122211112212211221111111222222112211121212112212111111111111111111111111111", "positions_angstrom": [[4.192, 7.309, 6.586], [10.113, 2.678, 7.262], [5.676, 0.878, 5.464], [4.052, 4.653, 12.553], [7.445, 2.252, 6.969], [3.703, 7.217, 12.993], [2.158, 2.069, 6.74], [6.128, 9.586, 11.358], [2.629, 6.923, 6.358], [0.383, 2.76, 12.29], [1.363, 6.406, 8.686], [2.295, 5.976, 11.107], [7.486, 5.762, 8.92], [6.693, 7.176, 8.807], [5.198, 10.013, 6.283], [8.566, 0.268, 10.066], [8.448, 8.192, 6.719], [7.807, 5.056, 10.338], [9.086, 8.248, 11.612], [10.499, 6.681, 6.318], [5.989, 3.708, 5.596], [3.401, 2.696, 10.98], [1.0, 8.234, 10.668], [3.377, 1.341, 7.536], [0.36, 9.576, 12.986], [1.363, 6.176, 7.058], [0.144, 0.27, 14.067], [5.959, 2.256, 6.346], [7.203, 7.342, 16.466], [1.162, 3.162, 7.422], [6.44, 9.789, 7.304], [8.299, 6.06, 12.623], [1.103, 6.647, 10.265], [10.003, 10.467, 10.714], [8.837, 1.728, 7.566], [5.156, 6.067, 6.226], [8.263, 9.516, 9.122], [6.666, 4.734, 7.966], [5.213, 7.354, 9.424], [9.018, 5.187, 11.434], [4.788, 8.552, 5.679], [5.785, 0.558, 14.64], [4.776, 6.317, 10.577], [4.737, 2.256, 7.446], [7.339, 0.166, 11.108], [1.644, 3.34, 8.977], [6.424, 5.077, 6.372], [4.593, 0.532, 13.496], [3.61, 9.836, 13.944], [4.01, 2.074, 13.474], [9.652, 3.792, 11.998], [8.926, 6.031, 8.236], [8.643, 1.626, 9.174], [3.774, 10.405, 6.952], [3.308, 3.227, 12.512], [8.103, 7.685, 12.749], [4.245, 7.67, 8.183], [7.83, 5.786, 5.871], [5.384, 8.835, 10.154], [1.404, 4.589, 6.735], [1.739, 3.422, 12.937], [-0.072, 9.123, 11.498], [8.938, 6.659, 6.726], [8.978, 0.225, 6.954], [5.068, 10.592, 12.043], [2.813, 1.052, 9.033], [10.247, 5.93, 10.728], [2.208, 2.225, 10.0], [0.941, 1.984, 10.973], [3.727, 6.1, 11.852], [6.649, 8.408, 12.393], [8.029, 9.513, 7.512], [5.224, 10.024, 18.533], [8.904, 1.747, 23.658], [3.656, 9.58, 22.557], [0.157, 8.141, 24.081], [5.405, 1.745, 23.658], [0.17, 3.385, 18.707], [8.904, 6.996, 23.657], [3.49, 9.868, 20.393], [1.906, 8.464, 22.264], [7.154, 9.583, 22.56], [1.905, 6.993, 23.654], [3.598, 4.604, 20.375], [0.152, 5.7, 24.023], [0.155, 4.33, 22.555], [8.726, 6.238, 20.072], [7.15, 5.703, 24.03], [1.897, 0.799, 20.041], [0.173, 9.856, 20.449], [7.156, 2.895, 24.084], [6.935, 7.237, 20.129], [5.405, 3.216, 22.268], [1.829, 10.088, 18.34], [7.156, 8.144, 24.084], [3.654, 8.141, 24.083], [7.154, 4.333, 22.558], [3.685, 1.933, 20.138], [6.9, 8.755, 18.5], [5.433, 0.902, 19.975], [7.29, 9.869, 20.195], [1.905, 3.213, 22.263], [3.653, 2.892, 24.082], [3.595, 8.736, 18.576], [7.15, 0.454, 24.032], [8.893, 0.494, 22.073], [3.488, 6.244, 16.294], [5.285, 7.496, 18.19], [0.157, 2.892, 24.082], [1.9, 0.489, 22.072], [1.868, 5.985, 19.956], [8.754, 7.714, 18.531], [0.131, 7.159, 20.153], [3.635, 3.358, 18.6], [3.575, 2.438, 16.596], [3.604, 7.202, 20.128], [8.852, 2.388, 18.515], [0.156, 9.58, 22.556], [8.904, 8.468, 22.269], [5.4, 0.492, 22.072], [0.152, 0.45, 24.025], [3.655, 4.33, 22.555], [1.902, 5.739, 22.071], [0.098, 5.292, 16.057], [5.45, 2.35, 18.347], [5.405, 6.993, 23.657], [5.399, 5.742, 22.071], [5.255, 6.09, 19.935], [7.146, 1.9, 20.291], [1.699, 7.331, 14.884], [3.655, 0.45, 24.028], [7.412, 10.005, 16.947], [5.406, 8.466, 22.269], [1.886, 2.246, 18.505], [8.893, 5.743, 22.072], [8.935, 6.294, 16.866], [8.908, 0.87, 20.024], [8.905, 3.217, 22.269], [1.905, 1.744, 23.655], [0.162, 8.656, 18.71], [3.655, 5.699, 24.027], [9.419, 5.136, 18.494], [7.148, 4.743, 20.366], [0.377, 4.52, 20.437], [8.406, 8.15, 14.244], [10.298, 1.657, 13.3], [0.005, 7.68, 16.854], [9.525, 10.426, 18.25], [1.531, 6.408, 16.513], [5.269, 7.598, 15.093], [1.904, 7.428, 18.342], [7.227, 5.125, 17.358], [3.457, 8.153, 14.786], [5.502, 2.384, 15.876], [7.135, 3.51, 18.672], [5.564, 4.505, 15.454], [9.358, 10.656, 15.106], [8.933, 1.109, 16.702], [2.013, 1.071, 16.663], [7.526, 2.237, 16.283], [0.145, 1.937, 20.222], [1.843, 4.818, 18.206], [3.376, 9.002, 16.519], [4.874, 4.996, 18.205], [6.861, 9.131, 15.145], [1.464, 0.258, 14.941], [5.548, 6.004, 16.478], [0.048, 2.103, 16.726]]}, "run_times": ["melt and quench of 2 cells with the learned potential PET-MAD, 64 runs (168 atoms): 4,223 to 6,777 s each on 4 vCPUs (AMD EPYC).", "r²SCAN relaxation, 127 runs (168 atoms): 143 to 1,041 s each on 16 vCPUs (AMD EPYC, Intel Xeon).", "HSE06 single point, 4 runs (168 atoms): 606 to 761 s each on 16 vCPUs (AMD EPYC, Intel Xeon)."]}